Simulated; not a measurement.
{"formula": "CaS", "space_group": "Fm-3m", "property": "point defect", "of": {"defect": "S vacancy"}, "method": {"name": "DD-RSH-CAM supercell at one k-point, with the atoms held where r²SCAN left them after a search in PBEsol, and corrected for its size", "program": "VASP 6.6.1, with our DFT code for the band gap and the permittivities, and pydefect 0.10.1 for the correction", "known_error": "Seven anion vacancies' levels were 0.2 eV from measured ones on average."}, "notes": ["Charges from +2 to 0 were calculated, in a supercell of 54 atoms whose images lie 12.1 Å apart. There, at one mean-value k-point, away from Γ, VASP relaxed seven defect structures with PBEsol, and then, with r²SCAN, the best at each charge that the defect held. A relaxation stops, often at its first step in the second functional, once it is predicted to gain under 4 meV more in the first or 8 meV in the second, and that gain is counted. One that runs out of steps may have up to 50 meV left. The size correction (after Kumagai and Oba) uses a static permittivity of 10.8.", "The remaining notes are on the crystal's structure and ground state.", "The gap in r²SCAN is typically 20 to 30% too narrow, by our tests."], "caution": "Some of these results are doubtful; see the notes after them.", "structure": {"cell": {"a": 5.696}, "sites": [["Ca", "4a", 0, 0, 0], ["S", "4b", 0.5, 0.5, 0.5]], "relaxed_in": "r²SCAN", "starting_structure": "a measured one from the Crystallography Open Database"}, "values": {"host_band_gap_eV": 4.23, "stable_charges": [2, 1, 0], "further_charges_may_be_stable": true, "transition_levels": [{"charges": "+2/+1", "above_valence_band_eV": 2.06, "below_conduction_band_eV": 2.17}, {"charges": "+1/0", "above_valence_band_eV": 3.22, "below_conduction_band_eV": 1.0}]}, "ground_state": {"method": "r²SCAN", "program": "our DFT code", "energy_above_hull_meV_per_atom": 0, "magnetic_order": "none"}, "notes_on_the_results": {"notes": ["VASP then ran DD-RSH-CAM on three of the defect's structures and on the perfect cell, with the atoms held. Those are the states that were stable in r²SCAN or might become so, and the hybrid hasn't tested any other charge. The valence-band top is the perfect cell's highest level, moved by r²SCAN's step from its k-point to the true top, and the gap of 4.2 eV is DD-RSH-CAM's by our DFT code. DD-RSH-CAM's share of exact exchange falls from 100% at short range to 22% at long range, which is the inverse of the crystal's electronic permittivity, and is half way between at 0.4 Å.", "As the Fermi level rises through the gap, the defect's charge goes from +2 to +1, then 0. (+2/+1) lies 2.06 eV above the valence-band top and 2.17 eV below the conduction-band bottom. (+1/0) lies 3.22 eV above the valence-band top and 1.00 eV below the conduction-band bottom. No negative state was found to be stable in the gap.", "Counting from the valence-band top, the study from r²SCAN's energies, in HSE06's gap of 3.4 eV, has (+2/+1) at 1.57 eV; (+1/0) at 2.79 eV. That puts (+2/+1) 1.84 eV and (+1/0) 0.62 eV below HSE06's conduction-band bottom.", "At a charge of +2, its 6 nearest Ca (at first 2.85 Å away) move about 0.2 Å outwards. At a charge of +1, with one unpaired electron and 69% of the atoms' spin on six Ca and two S, its 6 nearest Ca (at first 2.85 Å away) move about 0.1 Å outwards. At a charge of 0, its 6 nearest Ca (at first 2.85 Å away) move about 0.05 Å inwards.", "No run was made at a negative charge, since the search stops where PBEsol shows no level of the defect's own for more electrons, so such a state isn't ruled out."]}, "run_times": {"this_property": ["Our DFT code, r²SCAN DFPT permittivity and Born charges with their ground state (2 atoms, 6×6×6 k-mesh, further k-points of its own for the field's response): 7 s on 4 vCPUs (AMD EPYC).", "Our DFT code, RPA@r²SCAN dielectric matrix at one q-point with its ground state (2 atoms, 2×2×2 k-mesh, 415 empty bands, 150 eV screening cutoff): 2 s on 4 vCPUs (AMD EPYC).", "Our DFT code, DD-RSH-CAM single point (2 atoms, 6×6×6 k-mesh): 5 s on 16 vCPUs (AMD EPYC).", "Our DFT code, r²SCAN single point (2 atoms, 6×6×6 k-mesh): 4 s on 4 vCPUs (AMD EPYC).", "Our DFT code, HSE06 single point (2 atoms, 6×6×6 k-mesh): 4 s on 16 vCPUs (AMD EPYC).", "Our DFT code, r²SCAN single point with band energies (2 atoms, 7×7×7 k-mesh, bands at 4 k-points): 4 s on 4 vCPUs (AMD EPYC).", "Our DFT code, r²SCAN DFPT Γ-point phonons, permittivity and Born charges with their ground state (2 atoms, 6×6×6 k-mesh, further k-points of its own for the field's response): 8 s on 4 vCPUs (AMD EPYC).", "pydefect, finite-size charge corrections, 8 runs: 2 to 3 s each on 4 vCPUs (Intel Xeon), summing to 20 s.", "Its runs, timed or not, include those on the perfect crystal, and the semilocal search for the defect's structures."]}}